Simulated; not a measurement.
{"material": "amorphous SiO₂/largely crystalline HfO₂ with an oxide layer of 50% Ba and 50% In", "family": "dipole layers between amorphous silica and largely crystalline hafnia", "design": {"dopant": "In", "codopant": "Ba", "share": 50}, "added_cations_1e14_per_cm2": {"Ba": 3.63, "In": 3.63}, "method": "Learned potentials made this structure. NEP89 quenched the two films, and PET-MAD relaxed them, and then, with every mass set to 25 u, melted the middle of the stack at 5000 K, held it at 3200 K for 4.5 ps, cooled it to 1400 K in 9 ps and then to 100 K, and relaxed it. r²SCAN at 500 eV (PAW, Γ point, dipole correction) then relaxed it for up to 12 steps, towards 0.12 eV/Å. Atoms tagged 0 stayed where the potentials put them, and those tagged 2 moved as one body. The undoped stacks' and crystalline oxides' values were calculated beforehand in the DFT code, with the same PAW files. A threshold shift is the vacuum step of a blank, which is the same stack with a layer of HfO₂, less this stack's.", "check_against_measurements": "This method missed its check: for six elements, differences between mean shifts were 0.32 V off, where 0.25 was allowed and predicting no change gives 0.44. That supports a large change's direction, and not its size. The other quantities are unchecked. No measured shift was compared for Ba. No measured shift was compared for In.", "limits": "There is no silicon channel, gate metal or fixed charge, and the layer was put at the interface by hand. The potentials have no explicit long-range electrostatics. PET-MAD's energies favour large dipoles more than r²SCAN's do, so it probably exaggerates differences between layers. The slab's free faces can set its gap. The melt's height is fixed by an assumed volume for each oxide, which the added thickness mostly repeats.", "note": "This is one small glass. Its step scatters from glass to glass by 0.6 to 1.2 V, depending on the layer, so only the mean of many is a prediction. A state's shares are as the DFT code divides it among the atoms, and another division would give other shares.", "zero_of_the_shifts": "The blank only adds HfO₂ to HfO₂, which should shift nothing, yet its vacuum step lies 0.26 ± 0.05 V from that of the stack with no layer, for an unknown cause. So the zero of these shifts is unsure by about that much, and those from the blank were mostly more negative than the measured ones.", "threshold_shift_of_all_cells_V": {"mean": -0.942, "standard_error": 0.076, "cells": 127, "mean_from_the_stack_with_no_layer": -0.672}, "r2SCAN": {"vacuum_step_hafnia_less_silica_eV": -0.232, "slab_gap_eV": 3.391, "highest_filled_state_shares": {"O": 0.94, "Si": 0.0, "Hf": 0.05, "In": 0.01, "Ba": 0.01}, "lowest_empty_state_shares": {"O": 0.57, "Si": 0.03, "Hf": 0.07, "In": 0.3, "Ba": 0.04}, "threshold_shift_V": -1.261, "largest_force_left_eV_per_angstrom": 1.773, "dopants": {"Ba": {"effective_coordination_number": 5.34, "oxygen_bond_angstrom": 2.705, "share_of_its_oxygens_on_Si": 0.57, "share_of_its_oxygens_on_Hf": 0.48}, "In": {"effective_coordination_number": 4.38, "oxygen_bond_angstrom": 2.106, "share_of_its_oxygens_on_Si": 0.41, "share_of_its_oxygens_on_Hf": 0.53}}, "Si_O_Si_bridges": 43, "oxygens_on_one_Si": 10, "O_O_bonds": 0}, "HSE06_on_that_structure": {"vacuum_step_hafnia_less_silica_eV": -0.344, "slab_gap_eV": 4.46}, "structure_from_the_learned_potentials": {"cell_angstrom": [10.5, 10.5, 29.0], "elements": "O Si Si O O Si Si O O Si O O Si O O O O O Si O O O O O O O O O Si O O Si O O O Si Si O O O Si O O O Si O O Si O O Si Si Si O Si O O O O Si O O Si Si Si O Si Si O O O O Hf Hf O Hf Hf O O O Hf Hf O O O O O O O O O O Hf O O O Hf Hf Hf O O O O O O Hf O Hf O O O O O O O O O Hf Hf Hf O O O Hf O O O Hf O O Hf Hf Hf O O Hf O O Hf O O Hf O Hf In Ba O O O O Ba O In O O Ba In Ba O O In O", "tags": "100010111110100100110000101010101110111100001000010111000110101000100110121112112212122212122221121221112221121211222221211111121211212222111122111111111111111111", "positions_angstrom": [[10.198, 0.159, 9.586], [2.773, 7.508, 5.916], [5.548, 6.995, 6.72], [3.584, 1.217, 7.661], [2.021, 1.85, 9.74], [3.217, 6.475, 8.426], [9.92, 5.359, 10.495], [4.914, 10.034, 12.579], [7.164, 7.399, 12.182], [5.955, 6.56, 12.926], [8.221, 2.495, 9.15], [2.497, 7.604, 7.515], [3.958, 8.877, 13.15], [8.548, 8.969, 5.758], [0.393, 4.509, 6.494], [3.411, 10.11, 9.777], [6.854, 7.806, 7.232], [10.115, 5.268, 8.857], [3.385, 1.167, 9.232], [5.185, 6.148, 11.518], [9.142, 8.653, 8.328], [6.147, 5.694, 5.958], [2.276, 0.732, 5.528], [8.913, 0.657, 7.295], [0.742, 4.837, 11.266], [10.33, 0.14, 5.15], [1.667, 0.108, 11.656], [8.212, 4.478, 7.202], [1.302, 1.643, 11.218], [4.796, 1.503, 5.378], [8.746, 4.374, 11.012], [2.027, 4.667, 6.448], [3.083, 6.682, 10.01], [9.283, 7.102, 13.696], [4.729, 1.983, 9.72], [0.05, 9.358, 8.748], [5.18, 3.529, 9.354], [4.885, 7.586, 13.61], [5.972, 1.605, 16.178], [0.909, 4.193, 13.929], [6.69, 4.342, 6.659], [7.545, 0.778, 5.034], [4.416, 7.71, 5.764], [2.776, 3.269, 6.038], [8.795, 7.672, 12.267], [5.593, 3.934, 7.801], [2.401, 5.958, 5.48], [9.656, 5.201, 7.31], [9.346, 6.672, 6.699], [10.3, 2.016, 11.547], [8.824, 0.057, 5.763], [1.63, 4.204, 12.481], [2.23, 9.377, 10.756], [1.156, 8.62, 9.782], [1.202, 10.078, 5.856], [2.55, 5.073, 7.936], [4.798, 6.534, 8.08], [9.496, 6.84, 11.019], [3.963, 4.367, 10.002], [6.364, 1.635, 5.791], [6.382, 3.87, 10.349], [6.475, 1.238, 7.374], [7.802, 3.135, 10.608], [3.366, 1.736, 6.145], [7.773, 1.135, 8.357], [0.888, 9.844, 7.446], [3.759, 5.597, 11.04], [8.456, 7.984, 7.024], [6.737, 3.186, 5.546], [2.967, 5.155, 12.371], [7.395, 0.105, 9.543], [1.851, 8.677, 5.262], [4.951, 3.642, 19.734], [4.627, 2.252, 23.54], [6.468, 5.444, 13.93], [7.999, 3.465, 19.825], [1.065, 8.706, 19.898], [2.876, 1.104, 23.964], [3.031, 8.434, 11.816], [3.565, 2.802, 14.926], [2.873, 10.17, 22.436], [6.379, 10.168, 22.435], [0.817, 5.223, 18.441], [4.626, 3.505, 21.958], [2.83, 4.311, 16.977], [6.378, 8.796, 23.905], [9.876, 8.795, 23.916], [8.137, 8.757, 21.953], [2.333, 7.484, 16.928], [2.874, 6.357, 23.965], [7.742, 7.391, 18.636], [4.626, 0.781, 22.149], [9.874, 4.915, 22.441], [8.126, 6.033, 22.145], [6.377, 1.104, 23.963], [2.953, 9.907, 20.28], [8.252, 8.946, 19.727], [4.626, 7.503, 23.537], [2.767, 6.013, 18.183], [1.118, 8.757, 21.953], [8.129, 3.507, 21.956], [7.123, 8.829, 15.88], [9.261, 6.444, 16.442], [6.436, 4.831, 20.38], [1.125, 0.784, 22.148], [2.873, 4.916, 22.443], [4.625, 6.03, 22.15], [0.947, 3.679, 19.774], [2.541, 7.386, 19.797], [6.378, 3.545, 23.911], [0.115, 9.503, 15.677], [8.128, 0.784, 22.144], [2.805, 0.584, 16.57], [9.953, 10.069, 20.324], [1.125, 3.506, 21.961], [2.872, 8.796, 23.904], [6.376, 6.355, 23.963], [8.128, 2.251, 23.538], [6.376, 4.917, 22.44], [4.494, 2.805, 16.711], [4.627, 8.756, 21.953], [4.643, 6.821, 18.651], [6.43, 2.294, 19.776], [10.242, 0.992, 18.088], [1.502, 1.869, 18.997], [10.002, 7.573, 19.64], [9.758, 4.748, 20.363], [8.128, 7.503, 23.536], [8.176, 4.494, 18.128], [9.872, 3.543, 23.914], [2.998, 0.533, 18.539], [1.982, 9.265, 16.072], [1.123, 7.504, 23.537], [4.676, 9.718, 18.184], [9.873, 6.351, 23.965], [9.876, 10.165, 22.438], [9.876, 1.1, 23.966], [1.124, 6.032, 22.149], [4.546, 8.452, 19.771], [1.169, 9.866, 18.195], [9.65, 2.36, 19.392], [9.347, 6.052, 18.384], [2.876, 3.546, 23.916], [1.125, 2.25, 23.543], [1.651, 3.164, 15.658], [8.882, 4.593, 14.55], [7.577, 2.044, 11.772], [5.303, 4.247, 17.811], [2.2, 2.698, 12.142], [8.94, 9.249, 12.158], [5.0, 1.996, 12.998], [2.9, 4.462, 20.077], [8.925, 0.486, 11.142], [8.407, 10.381, 18.166], [6.356, 9.416, 20.27], [5.832, 8.855, 10.301], [9.044, 8.276, 15.441], [6.223, 6.47, 16.703], [2.978, 9.192, 14.375], [0.048, 2.176, 16.524], [6.531, 10.374, 17.088], [4.111, 2.123, 18.574]]}, "structure_after_r2SCAN": {"cell_angstrom": [10.5, 10.5, 29.0], "elements": "O Si Si O O Si Si O O Si O O Si O O O O O Si O O O O O O O O O Si O O Si O O O Si Si O O O Si O O O Si O O Si O O Si Si Si O Si O O O O Si O O Si Si Si O Si Si O O O O Hf Hf O Hf Hf O O O Hf Hf O O O O O O O O O O Hf O O O Hf Hf Hf O O O O O O Hf O Hf O O O O O O O O O Hf Hf Hf O O O Hf O O O Hf O O Hf Hf Hf O O Hf O O Hf O O Hf O Hf In Ba O O O O Ba O In O O Ba In Ba O O In O", "tags": "100010111110100100110000101010101110111100001000010111000110101000100110121112112212122212122221121221112221121211222221211111121211212222111122111111111111111111", "positions_angstrom": [[10.162, 0.153, 9.566], [2.773, 7.508, 5.916], [5.548, 6.995, 6.72], [3.584, 1.217, 7.661], [2.026, 1.91, 9.682], [3.217, 6.475, 8.426], [9.908, 5.406, 10.457], [5.373, 9.97, 12.0], [7.207, 7.368, 12.195], [5.952, 6.676, 13.003], [8.224, 2.516, 9.103], [2.497, 7.604, 7.515], [4.292, 9.172, 12.866], [8.548, 8.969, 5.758], [0.393, 4.509, 6.494], [3.42, 10.148, 9.72], [6.854, 7.806, 7.232], [10.115, 5.268, 8.857], [3.402, 1.213, 9.236], [5.234, 6.15, 11.613], [9.142, 8.653, 8.328], [6.147, 5.694, 5.958], [2.276, 0.732, 5.528], [8.913, 0.657, 7.295], [0.792, 4.945, 11.105], [10.33, 0.14, 5.15], [1.691, 0.209, 11.594], [8.212, 4.478, 7.202], [1.317, 1.746, 11.176], [4.796, 1.503, 5.378], [8.755, 4.425, 10.988], [2.027, 4.667, 6.448], [3.164, 6.772, 9.999], [9.405, 7.211, 13.6], [4.736, 2.035, 9.717], [0.05, 9.358, 8.748], [5.2, 3.564, 9.364], [4.999, 7.863, 13.587], [6.754, 3.038, 15.505], [0.981, 4.492, 13.781], [6.69, 4.342, 6.659], [7.545, 0.778, 5.034], [4.416, 7.71, 5.764], [2.776, 3.269, 6.038], [8.828, 7.665, 12.197], [5.593, 3.934, 7.801], [2.401, 5.958, 5.48], [9.656, 5.201, 7.31], [9.346, 6.672, 6.699], [10.295, 2.083, 11.425], [8.824, 0.057, 5.763], [1.653, 4.366, 12.354], [2.263, 9.464, 10.734], [1.183, 8.662, 9.789], [1.202, 10.078, 5.856], [2.55, 5.073, 7.936], [4.798, 6.534, 8.08], [9.447, 6.92, 10.87], [4.008, 4.455, 9.97], [6.364, 1.635, 5.791], [6.423, 3.933, 10.312], [6.475, 1.238, 7.374], [7.835, 3.181, 10.561], [3.366, 1.736, 6.145], [7.773, 1.135, 8.357], [0.888, 9.844, 7.446], [3.822, 5.668, 11.024], [8.456, 7.984, 7.024], [6.737, 3.186, 5.546], [2.947, 5.342, 12.296], [7.412, 0.112, 9.54], [1.851, 8.677, 5.262], [5.517, 4.806, 18.985], [5.25, 3.515, 22.853], [6.332, 5.727, 14.274], [8.601, 4.686, 19.18], [1.789, 9.855, 19.226], [3.499, 2.367, 23.278], [3.131, 8.594, 11.807], [4.044, 3.624, 14.388], [3.497, 11.433, 21.75], [7.002, 11.431, 21.748], [1.502, 6.444, 17.837], [5.249, 4.768, 21.272], [3.374, 5.486, 16.175], [7.002, 10.058, 23.218], [10.5, 10.057, 23.23], [8.76, 10.02, 21.267], [2.851, 8.561, 16.387], [3.497, 7.619, 23.279], [8.316, 8.523, 18.222], [5.25, 2.043, 21.463], [10.497, 6.177, 21.754], [8.749, 7.296, 21.459], [7.0, 2.366, 23.276], [3.573, 11.238, 19.519], [8.853, 10.148, 19.124], [5.249, 8.766, 22.85], [3.546, 7.095, 17.529], [1.741, 10.02, 21.267], [8.752, 4.77, 21.27], [7.714, 10.233, 15.139], [9.827, 7.826, 16.039], [7.019, 5.983, 19.687], [1.748, 2.047, 21.461], [3.496, 6.179, 21.757], [5.248, 7.293, 21.464], [1.556, 4.899, 19.125], [3.25, 8.584, 19.196], [7.001, 4.808, 23.225], [0.669, 10.322, 14.715], [8.752, 2.047, 21.458], [3.062, 1.656, 15.763], [10.613, 11.322, 19.624], [1.748, 4.768, 21.274], [3.495, 10.059, 23.218], [6.999, 7.618, 23.277], [8.752, 3.514, 22.852], [6.999, 6.18, 21.754], [5.258, 4.466, 15.706], [5.25, 10.018, 21.267], [5.292, 8.325, 17.91], [7.053, 3.505, 18.863], [10.79, 2.068, 17.777], [2.185, 3.126, 18.316], [10.643, 8.833, 19.049], [10.349, 6.019, 19.686], [8.751, 8.766, 22.85], [8.828, 5.668, 17.46], [10.495, 4.806, 23.228], [3.648, 1.829, 17.672], [2.348, 10.252, 15.477], [1.746, 8.767, 22.851], [5.325, 11.095, 17.437], [10.496, 7.614, 23.279], [10.5, 11.428, 21.752], [10.499, 2.363, 23.279], [1.747, 7.294, 21.463], [5.169, 9.836, 19.089], [1.744, 11.001, 17.535], [10.305, 3.584, 18.973], [10.007, 7.297, 17.87], [3.499, 4.808, 23.229], [1.748, 3.513, 22.856], [2.211, 3.881, 15.345], [9.177, 4.929, 14.858], [7.59, 2.082, 11.704], [5.55, 5.894, 17.28], [2.184, 2.841, 12.053], [9.029, 9.285, 12.199], [5.212, 1.899, 13.003], [3.538, 5.668, 19.392], [8.924, 0.538, 11.14], [8.964, 11.579, 17.593], [6.975, 10.751, 19.613], [5.918, 8.659, 9.964], [9.501, 9.24, 14.566], [6.932, 7.911, 16.157], [3.669, 10.081, 13.987], [0.443, 3.138, 16.136], [7.181, 11.752, 16.455], [4.778, 3.426, 17.484]]}, "run_times": ["melt and quench of 2 cells with the learned potential PET-MAD, 64 runs (162 atoms): 2,210 to 11,181 s each on 4 vCPUs (AMD EPYC, Intel Xeon).", "r²SCAN relaxation, 127 runs (162 atoms): 112 to 1,257 s each on 16 vCPUs (AMD EPYC, Intel Xeon).", "HSE06 single point, 4 runs (162 atoms): 539 to 985 s each on 16 vCPUs (AMD EPYC, Intel Xeon)."]}